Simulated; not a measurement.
{"formula": "C12H15CuN3O5", "space_group": "P-1", "property": "band gap", "method": {"name": "HSE06, without phonons or spin–orbit coupling", "program": "dft", "known_error": "In our tests on nine magnetic oxides of copper, HSE06's gap was always wider than the measured one, by 1.4 eV on average."}, "notes": ["Excitations within a partly filled d shell can absorb light far below this gap.", "Coordinates of k are in the reciprocal axes of the conventional cell.", "The remaining notes are on the crystal's structure and ground state.", "r²SCAN binds monovalent Cu in oxides too weakly against divalent Cu and the metal, by about 0.1 eV for each Cu atom in our test against measurement. So it makes Cu₂O unstable against CuO and Cu, though the real one is stable.", "r²SCAN+rVV10 can choose the wrong magnetic order, or give one to a crystal that really has none."], "values": {"band_gap_eV": 4.05, "gap_type": "direct", "valence_top_at": "zone-boundary point k = (0.5, 0, 0)", "conduction_bottom_at": "zone-boundary point k = (0.5, 0, 0)", "least_direct_gap_eV": 4.05, "sizes_of_the_largest_moments_within_atomic_spheres_μB": {"Cu": 0.75}}, "structure": {"cell": {"a": 7.025, "b": 7.889, "c": 13.331, "alpha": 89.6, "beta": 94.96, "gamma": 97.57}, "sites": [["N", "2i", 0.0313, 0.2085, 0.0692], ["N", "2i", 0.1679, 0.8045, 0.3198], ["N", "2i", 0.2685, 0.5474, 0.9456], ["H", "2i", 0.034, 0.0704, 0.6197], ["H", "2i", 0.0537, 0.364, 0.4868], ["H", "2i", 0.1027, 0.5356, 0.1223], ["H", "2i", 0.0237, 0.767, 0.6882], ["H", "2i", 0.156, 0.615, 0.9309], ["H", "2i", 0.2486, 0.4897, 0.5597], ["H", "2i", 0.2125, 0.8227, 0.7858], ["H", "2i", 0.2432, 0.4844, 0.4276], ["H", "2i", 0.2036, 0.633, 0.7139], ["H", "2i", 0.2934, 0.9148, 0.0757], ["H", "2i", 0.3025, 0.1846, 0.7474], ["H", "2i", 0.3525, 0.6691, 0.251], ["H", "2i", 0.3783, 0.5947, 0.998], ["H", "2i", 0.3847, 0.0526, 0.1788], ["H", "2i", 0.4423, 0.1098, 0.0542], ["Cu", "2i", 0.3829, 0.9298, 0.4306], ["C", "2i", 0.0116, 0.1567, 0.6793], ["C", "2i", 0.0644, 0.6225, 0.1775], ["C", "2i", 0.1217, 0.3343, 0.8226], ["C", "2i", 0.1598, 0.2211, 0.7496], ["C", "2i", 0.1635, 0.1361, 0.083], ["C", "2i", 0.2047, 0.6961, 0.2495], ["C", "2i", 0.2079, 0.4084, 0.4939], ["C", "2i", 0.1762, 0.7663, 0.7114], ["C", "2i", 0.2838, 0.4027, 0.8977], ["C", "2i", 0.3165, 0.2568, 0.4977], ["C", "2i", 0.3307, 0.048, 0.0993], ["C", "2i", 0.2973, 0.8582, 0.6351], ["O", "2i", 0.2568, 0.1374, 0.4353], ["O", "2i", 0.2403, 0.8314, 0.5435], ["O", "2i", 0.4258, 0.3241, 0.9122], ["O", "2i", 0.4597, 0.2584, 0.5623], ["O", "2i", 0.4483, 0.9544, 0.6675]], "relaxed_in": "r²SCAN+rVV10", "starting_structure": "a measured one from the Crystallography Open Database"}, "ground_state": {"method": "r²SCAN+rVV10", "program": "dft", "energy_above_hull_meV_per_atom": 187, "band_gap_eV": 1.45, "magnetic_order": "antiferromagnetic"}, "notes_on_the_results": {"notes": ["The valence bands are as high at the zone-boundary point k = (0, 0, 0.5), to within 0.01 eV.", "The remaining notes are on the crystal's structure and ground state.", "Its volume ends 6% smaller than in the measured structure from which it began. The calculation leaves out thermal and zero-point expansion."]}, "run_times": {"this_property": ["HSE06 single point with band energies (72 atoms, 12 k-points, bands at 6 k-points, spin-polarised): 3.4 min on 32 vCPUs (Intel Xeon)."]}}